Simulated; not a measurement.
{"step": "ScBr2* → ScBr* + Br*", "face": "Al₃Sc(111)", "about": "Part of a network of reactions for the thermal atomic layer deposition of Al3Sc on itself. The slab was cut from the crystal at rev-vdW-DF2's lattice (a = 4.094 Å), and is 7.3 Å thick, with its lowest 50% of atoms held and Al and Sc outermost. In rev-vdW-DF2 it had the lowest surface energy of 9 endings of 5 low-index faces that aren't polar, each in its smallest cell, at chemical potentials midway between those of the film's equilibria with its two neighbouring solids. In rev-vdW-DF2's tests of this slab with Cl, CO and an adatom, a finer k-mesh than the energies' moved an energy of adsorption by up to 0.03 eV (2.3%), a wider cell (where the site was the same) by 0.04 eV (2.8%), and more held layers by 0.11 eV (7.6%), where the percentages are of those energies' mean size.", "method": "Plane-wave PAW DFT in our DFT code. rev-vdW-DF2 made the structures and vibrations, from starts that learned potentials proposed, and r²SCAN+rVV10, optB88-vdW and RPBE are single points on those structures. optB88-vdW is close kin to rev-vdW-DF2, so their agreement shows little, and RPBE has no dispersion, so it binds large fragments too weakly. A star marks what is adsorbed. Each fragment is alone in its cell on a clean face, where a film that grows is crowded and rough. Energies are electronic, with no zero-point energy unless they say so. The slab is Al48Sc16, with its lowest 32 atoms held, in a cell of 1.16 nm² by 25 Å, with a dipole correction. Its k-mesh is 2×2 shifted for structures and 3×3 shifted for energies, which are extrapolated from a Gaussian smearing of 0.2 eV. Each energy had a search for lower electronic states. rev-vdW-DF2's also tested for a magnet, and the other methods have spin only where it found one. Wavenumbers are with the slab held still, so by the reduced mass the stretch of a bond to one of its atoms is too low, by up to about half where that atom is much the lighter. Reactants and products are each at their lowest found, and apart, from runs that aren't among those timed here. Atoms count as bonded within 1.22 times the sum of their covalent radii plus 0.1 Å, and hollows of different stacking aren't told apart.", "search": "The learned potential PET-MAD began 18 scans and 40 guesses with the bonds half made, and refined the lowest, which it also tried at 24 other places. Another learned potential climbed from 32 copies of the lowest tops. DFT tried 2 of the lowest paths, and a lower one may exist. Moves between sites and conformers are taken to be faster than the step. One calculator jumped between all these structures, which is the likely cause of any warning on its trajectory's energy.", "known_errors": ["Against 15 barriers of small molecules on Ru, Rh, Ir and NiAl, derived from measurements (three are those of functionals that match molecular beams, one of them RPBE), the mean absolute error was 0.41 eV (46% of the mean size) in rev-vdW-DF2, 0.50 (55%) in r²SCAN+rVV10, 0.35 (39%) in optB88-vdW and 0.16 (18%) in RPBE. On average rev-vdW-DF2 put the 7 from the gas 0.56 eV (77%) too low, the 5 splittings on the surface 0.29 eV (31%) too low and the 3 recombinations 0.28 eV (22%) too high. In rev-vdW-DF2, 29 differences between them of over 0.2 eV (0.87 on average) were 58% off, and 86% had the right sign. So rev-vdW-DF2 missed our pass mark (0.2 eV and 25%, with differences under 50% off and 85% right in sign). RPBE met it. Trends between faces are barely tested. No measured case had a halogen, a precursor or a large ligand, or was on Mo or a silicide.", "In all 26 whole reactions that were checked against tabulated enthalpies (of metal halides, carbonyls and RuO₄), all four methods put the way from the gaseous precursor to the film too far uphill, by a mean 1.6 to 1.9 eV a molecule (47% to 57% of the mean size). Their spread doesn't show this error, and how it's shared among the steps is unknown.", "A random 162 steps were searched again on PET-MAD alone, about three times as hard and from another seed. In rev-vdW-DF2 its top was over 0.1 eV lower (about 14% of a typical barrier) in 24, and that much higher in 11. Only 10 of the lower ones were converged saddles that lead to the products, and those were at most 0.5 eV lower.", "As a test of the program alone, VASP made r²SCAN+rVV10 single points on the same structures for 1099 steps of smaller fragments without spin. Its barriers differed from our DFT code's by a mean 0.004 eV (0.6% of their mean size), and by at most 0.03."], "outcome": "The top is a saddle that was converged on DFT's forces, with a negative curvature along its mode. DFT relaxations from its two sides gave the structures before and after it. Those could stop at 0.05 eV/Å, so either may be a shelf and no true minimum.", "top_above_the_reactants_eV": {"rev-vdW-DF2": 0.92, "r²SCAN+rVV10": 1.03, "optB88-vdW": 0.93, "RPBE": 0.94, "range": "0.11 eV, 12% of their mean size (0.11 eV without RPBE)"}, "reaction_energy_eV": {"rev-vdW-DF2": 0.84, "r²SCAN+rVV10": 0.9, "optB88-vdW": 0.88, "RPBE": 0.88, "range": "0.06 eV, 7% of their mean size (0.06 eV without RPBE)", "signs": "agree"}, "rates": {"about": "By transition-state theory, at kT/h over the highest in free energy of the top and the two sides, with no tunnelling, diffusion or count of equivalent paths. Where two fragments meet, a constant is per site, and is to be multiplied by both coverages. The adsorbate's atoms vibrate harmonically on a rigid slab, with imaginary modes and those under 50 cm⁻¹ raised to that, which understates the entropy of what is loosely bound.", "°C": [200, 300, 400], "forward": {"rev-vdW-DF2_zero_point_change_to_the_top_eV": -0.01, "rev-vdW-DF2_prefactor_over_the_top_at_300_°C_per_s": "2.8e+12", "log10_rate_constant_per_s": {"rev-vdW-DF2": [2.7, 4.4, 5.6], "r²SCAN+rVV10": [1.6, 3.5, 4.8], "optB88-vdW": [2.6, 4.3, 5.5], "RPBE": [2.5, 4.3, 5.5], "range": [1.1, 0.9, 0.8], "range_without_RPBE": [1.1, 0.9, 0.8]}}, "backward": {"rev-vdW-DF2_zero_point_change_to_the_top_eV": 0.0, "rev-vdW-DF2_prefactor_over_the_top_at_300_°C_per_s": "1.9e+12", "log10_rate_constant_per_s": {"rev-vdW-DF2": [11.4, 11.6, 11.7], "r²SCAN+rVV10": [11.0, 11.2, 11.4], "optB88-vdW": [11.7, 11.8, 11.9], "RPBE": [11.7, 11.8, 11.9], "range": [0.7, 0.6, 0.5], "range_without_RPBE": [0.7, 0.6, 0.5]}}}, "in_rev-vdW-DF2": {"apart": {"ScBr2*": "Sc to 3 Al and 2 Sc; Br to 1 Sc (×2)", "ScBr*": "Sc to 3 Al and 1 Sc; Br to 1 Sc", "Br*": "Br to 2 Al and 1 Sc"}, "along_the_path": {"before": {"eV_against_the_top_on_the_structures_mesh": -0.93, "parting_Sc1–Br2_Å": 2.59, "bonded": "Sc to 3 Al and 2 Sc; Br to 1 Sc (×2)"}, "top": {"eV_against_the_top_on_the_structures_mesh": 0.0, "parting_Sc1–Br2_Å": 4.42, "bonded": "Sc to 3 Al and 1 Sc; Br to 1 Sc (×2)"}, "after": {"eV_against_the_top_on_the_structures_mesh": -0.04, "parting_Sc1–Br2_Å": 5.09, "bonded": "Sc to 3 Al and 1 Sc; Br to 1 Al and 1 Sc; Br to 1 Sc"}}, "at_the_top": {"bonds_to_the_slab_Å": {"Sc1–Al(s)": [2.71, 2.77, 2.92], "Sc1–Sc(s)": [3.53], "Br2–Sc(s)": [2.58], "Br3–Sc(s)": [2.87]}, "own_bonds_Å": {"Sc1–Br3": 2.55}, "bader_charge_e": -0.12, "bader_charges_e": {"Sc1": 1.25, "Br2": -0.67, "Br3": -0.69}, "work_function_eV": {"clean": 4.43, "with_it": 4.22}, "d_band_centre_of_the_bonded_atoms_when_clean_eV": 1.95, "largest_move_of_a_slab_atom_Å": 0.25, "wavenumbers_cm-1": "38i 23 34 59 83 113 148 212 255", "structure_Å": "Sc1 0.00 0.00 2.01; Br2 -3.90 2.06 2.38; Br3 2.10 1.18 2.84; Sc(s) 2.57 1.36 0.01; Al(s) -0.30 1.48 -0.23; Al(s) 1.24 -1.19 -0.15; Al(s) -1.74 -1.14 -0.05; Sc(s) -3.16 1.40 0.01"}}, "run_times": ["a search for a fragment's poses with the learned potential PET-MAD (67 atoms): 240 s on 16 vCPUs (Intel Xeon).", "a search for a step's saddles with the learned potential PET-MAD (67 atoms): 418 s on 16 vCPUs (AMD EPYC).", "rev-vdW-DF2 search for a saddle and its ends in our DFT code, with the learned potential PET-MAD choosing the steps, 2 runs (67 atoms): 103 to 485 s each on 16 vCPUs (AMD EPYC).", "rev-vdW-DF2 relaxation of a slab in our DFT code (64 atoms): 17 s on 16 vCPUs (AMD EPYC).", "rev-vdW-DF2 single point on a slab in our DFT code, with a search for lower electronic states, 3 runs (64 to 67 atoms): 14 to 127 s each on 16 vCPUs (AMD EPYC).", "r²SCAN+rVV10 single point on a slab in our DFT code, with a search for lower electronic states, 2 runs (64 to 67 atoms): 59 to 91 s each on 16 vCPUs (AMD EPYC).", "optB88-vdW single point on a slab in our DFT code, with a search for lower electronic states, 2 runs (64 to 67 atoms): 23 to 40 s each on 16 vCPUs (AMD EPYC).", "RPBE single point on a slab in our DFT code, with a search for lower electronic states, 2 runs (64 to 67 atoms): 12 to 25 s each on 16 vCPUs (AMD EPYC).", "searches for saddles and their ends with a learned potential, and not DFT (67 atoms): 6 s on one shared H100.", "rev-vdW-DF2 force constants of an adsorbate by finite differences in our DFT code (67 atoms): 277 s on 16 vCPUs (AMD EPYC)."]}